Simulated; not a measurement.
{"formula": "GdSeF", "space_group": "P4/nmm", "property": "magnetic ground state among collinear orders", "method": {"name": "r²SCAN", "program": "dft", "known_error": "On compounds whose moments are Gd's in our tests, it told rightly whether a magnet has a net moment or is an antiferromagnet in 74 of 88, and gave a net moment to 14 of the 68 antiferromagnets. Its competing phases and elements may have used any of our builds. Put on one zero, their energies agreed within 0.13 meV per atom in nine of ten, but about one magnetic run in fifty ended in another state."}, "notes": ["The moments are spins alone, and a site's is that within a sphere whose radius is about 0.4 of its atom's shortest bond.", "The gap in r²SCAN is typically 20 to 30% too narrow, by our tests."], "caution": "Some of these results are doubtful; see the notes after them.", "values": {"magnetic_order": "antiferromagnetic", "kind_of_order_is_decided_in_this_method": true, "net_moment_μB_per_formula_unit": 0.0, "site_moments_μB": {"Gd": [6.93, -6.93]}, "list_of_orders": [{"order": "the ground state's order (spins opposed in half of the Gd–Gd pairs at 3.93 Å, half at 4.15 Å, half at 4.89 Å, all at 5.56 Å and all at 7.10 Å)", "energy_meV_per_magnetic_atom": -1.1}, {"order": "spins opposed in half of the Gd–Gd pairs at 3.93 Å, half at 4.15 Å, half at 4.89 Å, all at 5.56 Å and none at 7.10 Å", "energy_meV_per_magnetic_atom": -1.0}, {"order": "parallel spins", "energy_meV_per_magnetic_atom": 0}, {"order": "spins opposed in none of the Gd–Gd pairs at 3.93 Å, all at 4.15 Å, none at 4.89 Å, none at 5.56 Å and all at 7.10 Å", "energy_meV_per_magnetic_atom": 0.6}]}, "structure": {"origin_choice": 2, "cell": {"a": 3.933, "c": 7.102}, "sites": [["Gd", "2c", 0.25, 0.25, 0.2167], ["Se", "2c", 0.25, 0.25, 0.6458], ["F", "2a", 0.75, 0.25, 0]], "relaxed_in": "r²SCAN", "starting_structure": "a calculated one, made by putting other elements into a structure from the Materials Project or the Crystallography Open Database and relaxing it with the learned potential PET-OMat"}, "ground_state": {"method": "r²SCAN", "program": "dft", "energy_above_hull_meV_per_atom": 0}, "notes_on_the_results": {"notes": ["By their coarse meshes of k-points, the list's energies can be several meV off.", "Learned potentials relaxed some other structures of this formula and put them higher, and DFT didn't calculate them, so one may still be lower.", "Spins are opposed in half of the Gd–Gd pairs at 3.93 Å and in half at 4.15 Å. The spins form alternating (101) layers, 3.4 Å apart. The pairs that Se bridges at over 140° are Gd–Se–Gd at 5.56 Å (141°), all opposed.", "This is the lowest state found from eight collinear starts. The list's distances and energies, per Gd, are from rougher runs with fewer k-points, on the structure relaxed from parallel spins. With the full k-points, and relaxed only where that promised a gain, this state lies 1.0 meV per Gd below parallel spins. Relaxing this order promised next to no gain, so its structure is the one to which the parallel start relaxed. The list leaves out further states, from +1.1 up."]}}